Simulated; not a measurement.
{"formula": "MnGa2Se4", "space_group": "I-42m", "property": "piezoelectric response", "method": {"name": "r²SCAN, from the Berry phases and stresses of strained cells, the Born charges and the vibrations at Γ, at 0 K, with those charges from Berry phases, and with the electronic permittivity in PBEsol+U (U = 3.9 eV on Mn), in its magnetic order", "program": "dft", "known_error": "In our tests of r²SCAN on three crystals like wurtzite, d₃₃ was 2 to 20% from the measured one, and a soft crystal's coefficients, or those whose electrons' and atoms' parts largely cancel, can be much further off; none of those tests was on a magnet."}, "notes": ["The coefficients are the independent ones of one domain, in Voigt's notation, with x along a and y in the plane of a and b. e is for a held strain, and d for a free crystal.", "The remaining notes are on the crystal's structure and ground state.", "A real form can lie above another if it is made at high pressure or temperature. DFT can also misrank two forms, as r²SCAN puts rutile above anatase, and hcp Co above bcc.", "r²SCAN can choose the wrong magnetic order, or give one to a crystal that really has none."], "caution": "Some of these results are doubtful; see the notes after them.", "values": {"largest_longitudinal_e_C_per_m2": 0.06, "largest_longitudinal_d_pC_per_N": 1.3, "largest_shear_d_pC_per_N": 3.0, "size_of_hydrostatic_d_pC_per_N": 0.0, "largest_longitudinal_g_mV_m_per_N": 13.8, "largest_thickness_coupling_k2_percent": 0.0, "largest_shear_thickness_coupling_k2_percent": 0.2, "largest_clamped_film_e31f_C_per_m2": 0.07, "largest_harvesting_figure_GPa": 0.1, "e_C_per_m2": {"e14": -0.07, "e36": -0.02}, "d_pC_per_N": {"d14": -3.0, "d36": -0.5}, "elastic_constants_GPa": {"C11": 64.3, "C12": 45.2, "C13": 26.9, "C33": 54.5, "C44": 23.2, "C66": 43.7}}, "structure": {"cell": {"a": 5.469, "c": 11.677}, "sites": [["Mn", "2a", 0, 0, 0], ["Ga", "4d", 0, 0.5, 0.25], ["Se", "8i", 0.232, 0.232, 0.3755]], "relaxed_in": "r²SCAN", "starting_structure": "a calculated one from the Materials Project"}, "ground_state": {"method": "r²SCAN", "program": "dft", "energy_above_hull_meV_per_atom": 12, "magnetic_order": "antiferromagnetic"}, "notes_on_the_results": {"notes": ["Perturbation theory here doesn't take r²SCAN with spin, so the electronic permittivity, on which k² and g rest in part, is PBEsol+U's. HSE06 gave no electronic permittivity. The response to a field didn't converge with the k-points of our usual mesh, and no finer one was run. So PBEsol stood in for HSE06, with a U of 3.9 eV on Mn. In our tests PBEsol+U's value was 8 to 34% above HSE06's in seven magnets, and 81% in one with a narrow gap, so it doesn't compare well with another crystal's in HSE06.", "The longitudinal e is largest in size along (x, y, z) = (0.58, 0.58, 0.58), at −0.06 C/m². Of that, +0.67 comes from the electrons with the atoms held, and −0.73 from the atoms' shifts, to which the vibration at 216 cm⁻¹ (38% Ga, 33% Se and 29% Mn, by kinetic energy) gives −0.48.", "A plate's most nearly longitudinal thickness vibration has a coupling k² of under 0.1%, however the plate is cut. A shear thickness vibration's k² is up to 0.2%, with the normal along the lattice's [110]. Its motion is along (x, y, z) = (0.00, 0.00, 1.00), with an e of 0.07 C/m² in size and a stiffness at zero field of 23.2 GPa. The static permittivity along that normal is 10.8.", "In a film that its substrate holds in the plane, the transverse coefficient e₃₁,f, which is the charge on its faces for a stretch in the plane, is up to 0.07 C/m² in size, with the film's normal along a. With that normal, e₃₁,f is −0.07 C/m² for a stretch along (x, y, z) = (0.00, 0.71, 0.71), against +0.07 for one across that. Of the −0.07, +0.60 comes from the electrons with the atoms held, and −0.67 from the atoms' shifts, to which the vibration at 216 cm⁻¹ (38% Ga, 33% Se and 29% Mn, by kinetic energy) gives −0.62. The harvesting figure e₃₁,f²/ε is up to 0.1 GPa, with the normal along a, where the film's relative permittivity is 10.8.", "In size, the largest longitudinal d is 1.3 pC/N, along (x, y, z) = (0.58, 0.58, 0.58). The largest voltage coefficient g of a plate with electrodes on its faces, which is d over the free crystal's permittivity, both along its normal, is 13.8 mV m/N, along (x, y, z) = (0.57, 0.57, 0.59). The largest shear coefficient of any cut is 3.0 pC/N in size, with the field along a, and the shear in the plane normal to the field. The crystal isn't polar, so an equal pressure on all sides gives no polarisation.", "No total e here reaches 0.1 C/m², and two programs' values can differ by 0.02 C/m², so e and the figures that follow from it are rough.", "For comparison, the crystal was relaxed again and calculated wholly in PBEsol, with a U of 3.9 eV on Mn. Its volume there is 1.8% smaller. That gives a largest longitudinal e of 0.12 C/m² and d of 2.5 pC/N. That relaxation, and any run in PBEsol with phonons or Berry phases, count in this record's times, but not in its values.", "The remaining notes are on the crystal's structure and ground state.", "The crystal lies 12 meV per atom above another structure of this formula, a measured one (COD 7222755) in space group I-4.", "Without a U, the gap in r²SCAN of a compound with moments on an open d shell can be several times too narrow."]}, "run_times": {"this_property": ["r²SCAN finite-difference Γ-point phonons with their ground state (14 atoms, 64 k-points, spin-polarised): 3.5 min on 16 vCPUs (AMD EPYC).", "r²SCAN single point with Berry-phase polarisation, 10 runs (14 atoms, spin-polarised): from 72 s to 5.3 min (both of those: 196 k-points) on 16 vCPUs (AMD EPYC), summing to 26 min.", "r²SCAN single point with Berry-phase polarisation, 3 runs (14 atoms, 196 k-points, spin-polarised): 18 to 25 s each on one H100 GPU, summing to 65 s.", "r²SCAN single point with Berry-phase polarisation (14 atoms, 108 k-points, spin-polarised): 4.0 min on 4 vCPUs (AMD EPYC).", "HSE06 single point (14 atoms, 32 k-points, spin-polarised): 34 s on 16 vCPUs (AMD EPYC).", "HSE06 DFPT permittivity and Born charges with their ground state (14 atoms, 32 k-points, spin-polarised): 17 min on 32 vCPUs (AMD EPYC).", "PBEsol+U single point, 2 runs (14 atoms, spin-polarised): 14 s (32 k-points) and 34 s (128 k-points) on 4 vCPUs (Intel Xeon 6975P-C).", "PBEsol+U single point (14 atoms, 128 k-points, spin-polarised): 13 s on 16 vCPUs (Intel Xeon).", "PBEsol+U single point with band energies, 4 runs (14 atoms, 128 k-points, spin-polarised): from 34 s (bands at 22 k-points) to 94 s (bands at 23 k-points) on 4 vCPUs, summing to 4.9 min.", "PBEsol+U single point with band energies (14 atoms, 128 k-points, bands at 9 k-points, spin-polarised): 4 s on one H100 GPU.", "PBEsol+U DFPT permittivity and Born charges with their ground state, 2 runs (14 atoms, spin-polarised): 4.4 min (64 k-points, 240-point k-mesh for the field's response in a reduced basis) and 10 min (294 k-points, 2,048-point k-mesh for the field's response in a reduced basis) on one H100 GPU.", "PBEsol+U DFPT permittivity and Born charges with their ground state (14 atoms, 294 k-points, 1,176-point k-mesh for the field's response in a reduced basis, spin-polarised): 24 min on 32 vCPUs (Intel Xeon).", "PBEsol+U relaxation (14 atoms, 64 k-points, spin-polarised, 6 steps): 36 s on 4 vCPUs (AMD EPYC 9R14).", "PBEsol+U DFPT Γ-point phonons, permittivity and Born charges with their ground state (14 atoms, 64 k-points, 240-point k-mesh for the field's response in a reduced basis, spin-polarised): 4.9 min on one H100 GPU.", "PBEsol+U single point with Berry-phase polarisation, 5 runs (14 atoms, 108 k-points, spin-polarised): 38 to 92 s each on 16 vCPUs (AMD EPYC), summing to 4.8 min.", "Together these used 32 vCPU-hours and 21 min of an H100."]}}